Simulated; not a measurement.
{"formula": "As4Se3", "space_group": "R-3m", "property": "Seebeck coefficient against doping and temperature", "of": {"carriers": "holes"}, "method": {"name": "Boltzmann equation at a constant relaxation time, on HSE06's bands with spin–orbit coupling, as our own script fitted them to its levels and r²SCAN's", "program": "The DFT code and BoltzTraP2 26.3.1", "known_error": "In our tests on five undoped semimetals at 300 K, it had the wrong sign in two, and missed the measured coefficients by 8 to 79 μV/K, while it gave another, Fe₂VAl, a false gap of about 1 eV. In later tests with the DFT code on ScAs and WSi₂, whose bands overlap by over 1 eV, it had the right signs, and missed their small coefficients by up to 7 μV/K. In our tests on 16 doped crystals with gaps under 1 eV in r²SCAN, it missed 66 measured coefficients by 20 μV/K in the median, and nine in ten by under 70."}, "notes": ["BoltzTraP2 interpolated the bands from 645 k-points that symmetry leaves distinct, and misses further points near the edges by about 2 meV.", "Each mass is that of one parabolic band with as many holes and the same conductivity or Seebeck coefficient. Those are of the holes alone, and count the undoped crystal's own among them.", "The values without an axis are for grains of all orientations side by side.", "While one sign of carrier conducts, the coefficient depends on how the relaxation time changes with energy, and not on its length. The second set of values has scattering in proportion to the density of states, which in doped crystals missed measurements by more, nearly always falling short, and sometimes had the wrong sign.", "Doping only moves the Fermi level in the static crystal's bands, which is crude at 10²¹ per cm³. Phonon drag and polarons are left out, and whether the crystal can be so doped or so heated isn't calculated."], "caution": "Some of these results are doubtful; see the notes after them.", "values": {"net_doping_per_cm3": [1e+18, 1e+19, 1e+20, 1e+21], "seebeck_coefficient_microvolt_per_K": {"300 K": [186, 210, 57, null], "600 K": [-18, 70, 100, null], "900 K": [-45, -20, 92, null]}, "seebeck_coefficient_with_scattering_by_density_of_states_microvolt_per_K": {"300 K": [214, 151, 29, null], "600 K": [88, 122, 68, null], "900 K": [66, 76, 82, null]}, "seebeck_coefficient_by_axis_microvolt_per_K": {"a": {"300 K": [168, 223, 61, null], "600 K": [-25, 67, 104, null], "900 K": [-44, -19, 95, null]}, "c": {"300 K": [224, 183, 45, null], "600 K": [3, 78, 87, null], "900 K": [-47, -23, 82, null]}}, "conductivity_over_relaxation_time_1e18_per_ohm_m_s": {"300 K": [0.48, 2.6, 18, null], "600 K": [3.9, 4.3, 16, null], "900 K": [9.7, 9.7, 15, null]}, "conductivity_over_relaxation_time_by_axis_1e18_per_ohm_m_s": {"a": {"300 K": [0.49, 2.6, 20, null], "600 K": [4.4, 4.8, 18, null], "900 K": [11, 11, 17, null]}, "c": {"300 K": [0.46, 2.5, 13, null], "600 K": [2.9, 3.3, 11, null], "900 K": [6.9, 6.9, 10, null]}}, "undoped_seebeck_coefficient_microvolt_per_K": {"300 K": 10, "600 K": -29, "900 K": -48}, "undoped_seebeck_coefficient_with_scattering_by_density_of_states_microvolt_per_K": {"300 K": 134, "600 K": 83, "900 K": 65}, "undoped_seebeck_coefficient_by_axis_microvolt_per_K": {"a": {"300 K": -27, "600 K": -36, "900 K": -47}, "c": {"300 K": 102, "600 K": -8, "900 K": -50}}, "undoped_conductivity_over_relaxation_time_1e18_per_ohm_m_s": {"300 K": 0.39, "600 K": 3.9, "900 K": 9.7}, "undoped_conductivity_over_relaxation_time_by_axis_1e18_per_ohm_m_s": {"a": {"300 K": 0.41, "600 K": 4.4, "900 K": 11}, "c": {"300 K": 0.33, "600 K": 2.9, "900 K": 6.9}}, "undoped_carriers_of_each_sign_per_cm3": {"300 K": 7.9e+17, "600 K": 1e+19, "900 K": 3.3e+19}, "fermi_level_below_the_valence_band_top_eV": {"300 K": [-0.04, 0.01, 0.13, null], "600 K": [-0.05, -0.02, 0.11, null], "900 K": [-0.03, -0.02, 0.09, null]}, "conductivity_mass_in_electron_masses": {"300 K": [0.11, 0.11, 0.16, null], "600 K": [0.14, 0.15, 0.18, null], "900 K": [0.19, 0.19, 0.22, null]}, "seebeck_mass_in_electron_masses": {"300 K": [0.5, 0.51, 0.41, null], "600 K": [0.46, 0.46, 0.41, null], "900 K": [0.42, 0.42, 0.4, null]}, "highest_power_factor_over_relaxation_time_1e10_W_per_m_K2_s": {"300 K": 13, "600 K": 17, "900 K": 15}, "doping_at_that_power_factor_per_cm3": {"300 K": 2e+19, "600 K": 6e+19, "900 K": 2e+20}, "seebeck_coefficient_at_that_power_factor_microvolt_per_K": {"300 K": 161, "600 K": 124, "900 K": 88}, "gap_of_these_bands_eV": 0.14}, "structure": {"cell": {"a": 3.752, "c": 39.502}, "sites": [["As", "6c", 0, 0, 0.1501], ["As", "6c", 0, 0, 0.2891], ["Se", "3a", 0, 0, 0], ["Se", "6c", 0, 0, 0.4146]], "relaxed_in": "r²SCAN+rVV10", "starting_structure": "a calculated one from the Alexandria database"}, "ground_state": {"method": "r²SCAN+rVV10", "program": "dft", "energy_above_hull_meV_per_atom": 34, "magnetic_order": "none"}, "notes_on_the_results": {"notes": ["The bands are r²SCAN's, corrected by a fit to HSE06's own levels at 51 k-points. Near the edges the fit misses a point that is left out of it by about 20 meV, on average.", "The bands have a gap of 0.14 eV, against a gap of 0.07 eV in r²SCAN with spin–orbit coupling. A narrow gap or an overlap can change much with the method, and these results with it. HSE06 was made self-consistent on a thin k-mesh, which can widen a narrow gap by about 0.05 eV.", "Within 0.3 eV of their top, the valence bands have maxima at a point near k = (0, 0.08, 0.33) (6 valleys) and at a point near k = (0, 0.03, 1.36) (one valley, 0.04 eV lower). Here k is in the reciprocal axes of the conventional cell. Near the valence band's top the fit misses one of HSE06's own levels by 25 meV, so a valley there may be only the fit's, and the holes' masses and coefficients may be well off. Near the conduction band's bottom the fit misses one of HSE06's own levels by 34 meV. Valleys with a barrier of under 15 meV between them count as one.", "If the real crystal has a gap, even HSE06 may leave it too narrow or closed, since the structure was relaxed without one, which can move the bonds that set it.", "The undoped crystal's own electrons and holes change the coefficient by 10 μV/K or more up to 10¹⁸ per cm³ at 300 K, up to 10¹⁹ at 600 K and up to 10²⁰ at 900 K, and the second set's often at heavier doping and lower temperature too. Those values, of which some even have their sign reversed, hang on the gap, and on giving electrons and holes the same relaxation time.", "The undoped values hang on the gap, and the coefficient above all on the assumption that electrons and holes have the same relaxation time. At 600 and 900 K the two sets disagree even in its sign, so the bands alone don't settle it.", "A null Seebeck coefficient at one doping is where the Fermi level would lie over 0.5 eV beyond the gap, which wasn't calculated.", "The highest power factor is sought among the dopings of 10¹⁷ to 10²¹ per cm³ that give the coefficient the carriers' own sign, and leave the Fermi level within 0.5 eV of the gap. At 900 K its coefficient is under 100 μV/K in size, so the carriers' own conduction of heat would leave a poor thermoelectric.", "The remaining notes are on the crystal's structure and ground state.", "Another structure of this formula, one from the Materials Project in space group Pnma, made of separate As₄Se₃ molecules, lies 14 meV per atom below the crystal.", "The ground state's bands, in r²SCAN+rVV10, touch or overlap only slightly, and that functional can close a real gap."]}, "run_times": {"this_property": ["r²SCAN single point, 2 runs (7 atoms): 4 s (100 k-points) and 7 s (256 k-points) on 4 vCPUs (AMD EPYC).", "r²SCAN single point with band energies, 5 runs (7 atoms, 128 k-points): from 8 s (bands at 22 k-points) to 15 s (bands at 89 k-points) on 4 vCPUs (AMD EPYC), summing to 55 s.", "r²SCAN single point with band energies (7 atoms, 128 k-points, bands at 528 k-points): 10 s on 16 vCPUs (AMD EPYC).", "r²SCAN+SOC single point with band energies, 10 runs (7 atoms, 128 k-points): from 9 s (bands at 25 k-points) to 22 s (bands at 127 k-points) on 16 vCPUs (AMD EPYC), summing to 2.7 min.", "r²SCAN+SOC single point with band energies (7 atoms, 128 k-points, bands at 5 k-points): 19 s on 4 vCPUs (AMD EPYC).", "Gaussian-process model of a hybrid's correction to the bands, 4 runs: 2 s each on 4 vCPUs (Intel Xeon), summing to 8 s.", "HSE06+SOC single point with band energies, 3 runs (7 atoms, 25 k-points, light settings): from 67 s (bands at 14 k-points) to 86 s (bands at 18 k-points) on 16 vCPUs (AMD EPYC), summing to 3.9 min.", "BoltzTraP2, band interpolation and Boltzmann transport (7 atoms, 6 bands, 645 irreducible k-points): 16 s on 4 vCPUs (Intel Xeon).", "BoltzTraP2, band interpolation and search for valleys (7 atoms, 6 bands, 645 irreducible k-points): 15 s on 4 vCPUs (Intel Xeon).", "Together these used 1.9 vCPU-hours."]}}